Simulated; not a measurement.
{"formula": "TbN", "space_group": "Fm-3m", "property": "Seebeck coefficient against doping and temperature", "of": {"carriers": "holes"}, "method": {"name": "Boltzmann equation at a constant relaxation time, on r²SCAN's bands with spin–orbit coupling", "program": "VASP 6.6.1 and BoltzTraP2 26.3.1", "known_error": "In our tests on 18 doped crystals with gaps under 1 eV in r²SCAN, it missed 76 measured coefficients by 24 μV/K in the median, and nine in ten by under 100."}, "notes": ["The bands are VASP's, with its own PAW files, since our DFT code can't give spin–orbit coupling with the PAW files that we made to hold 4f in the core. So their gap without the coupling can differ from the ground state's.", "BoltzTraP2 interpolated the bands from 183 k-points that symmetry leaves distinct, and misses further points near the edges by about 1 meV.", "The undoped values hang on the gap, and the coefficient above all on the assumption that electrons and holes have the same relaxation time. At 300 K they hold only for a perfect crystal, since a real one's defects can outnumber so few carriers.", "Each mass is that of one parabolic band with as many holes and the same conductivity or Seebeck coefficient. Those are of the holes alone, and count the undoped crystal's own among them.", "While one sign of carrier conducts, the coefficient depends on how the relaxation time changes with energy, and not on its length. The second set of values has scattering in proportion to the density of states, which in doped crystals missed measurements by more, nearly always falling short, and sometimes had the wrong sign.", "Doping only moves the Fermi level in the static crystal's bands, which is crude at 10²¹ per cm³. Phonon drag and polarons are left out, and whether the crystal can be so doped or so heated isn't calculated.", "The remaining notes are on the crystal's structure and ground state.", "Tb is calculated as trivalent, with its 4f electrons held in the core, so their moment and levels are left out. Its PAW file is pslibrary's, regenerated with an added f projector that was set by agreement with VASP."], "caution": "Some of these results are doubtful; see the notes after them.", "structure": {"cell": {"a": 4.926}, "sites": [["Tb", "4a", 0, 0, 0], ["N", "4b", 0.5, 0.5, 0.5]], "relaxed_in": "r²SCAN", "starting_structure": "a measured one from the Crystallography Open Database"}, "values": {"net_doping_per_cm3": [1e+18, 1e+19, 1e+20, 1e+21], "seebeck_coefficient_microvolt_per_K": {"300 K": [466, 278, 122, 61], "600 K": [-106, 298, 228, 118], "900 K": [-108, -1, 282, 167]}, "seebeck_coefficient_with_scattering_by_density_of_states_microvolt_per_K": {"300 K": [396, 215, 64, 16], "600 K": [-242, 118, 133, 36], "900 K": [-210, -179, 117, 63]}, "conductivity_over_relaxation_time_1e18_per_ohm_m_s": {"300 K": [0.056, 0.55, 5.0, 50], "600 K": [0.39, 0.59, 4.9, 49], "900 K": [2.1, 1.9, 5.1, 48]}, "undoped_seebeck_coefficient_microvolt_per_K": {"300 K": -314, "600 K": -180, "900 K": -118}, "undoped_seebeck_coefficient_with_scattering_by_density_of_states_microvolt_per_K": {"300 K": -440, "600 K": -271, "900 K": -212}, "undoped_conductivity_over_relaxation_time_1e18_per_ohm_m_s": {"300 K": 0.0076, "600 K": 0.42, "900 K": 2.2}, "undoped_carriers_of_each_sign_per_cm3": {"300 K": 3.4e+16, "600 K": 2.2e+18, "900 K": 1.2e+19}, "fermi_level_below_the_valence_band_top_eV": {"300 K": [-0.08, -0.01, 0.08, 0.29], "600 K": [-0.16, -0.09, 0.04, 0.27], "900 K": [-0.19, -0.16, -0.02, 0.23]}, "conductivity_mass_in_electron_masses": {"300 K": [0.51, 0.51, 0.56, 0.56], "600 K": [0.55, 0.56, 0.57, 0.58], "900 K": [0.57, 0.57, 0.58, 0.59]}, "seebeck_mass_in_electron_masses": {"300 K": [0.85, 0.86, 1.0, 2.1], "600 K": [1.2, 1.2, 1.3, 2.2], "900 K": [1.6, 1.6, 1.7, 2.4]}, "highest_power_factor_over_relaxation_time_1e10_W_per_m_K2_s": {"300 K": 19, "600 K": 68, "900 K": 130}, "doping_at_that_power_factor_per_cm3": {"300 K": 1e+21, "600 K": 1e+21, "900 K": 1e+21}, "seebeck_coefficient_at_that_power_factor_microvolt_per_K": {"300 K": 61, "600 K": 118, "900 K": 167}, "with_a_coefficient_of_at_least_100_microvolt_per_K": {"highest_power_factor_over_relaxation_time_1e10_W_per_m_K2_s": {"300 K": 8.7}, "doping_at_that_power_factor_per_cm3": {"300 K": 2e+20}, "seebeck_coefficient_at_that_power_factor_microvolt_per_K": {"300 K": 100}}, "gap_of_these_bands_eV": 0.31}, "ground_state": {"method": "r²SCAN", "program": "our DFT code", "energy_above_hull_meV_per_atom": 0, "magnetic_order_without_4f_moments": "none"}, "notes_on_the_results": {"notes": ["The undoped crystal's own electrons and holes change the coefficient by 10 μV/K or more up to 10¹⁹ per cm³ at 600 K and up to 10²⁰ at 900 K, and the second set's often at heavier doping and lower temperature too. Those values, of which some even have their sign reversed, hang on the gap, and on giving electrons and holes the same relaxation time. r²SCAN usually makes a gap too narrow. In our DFT code and without spin–orbit coupling, HSE06 gives these bands a gap of 0.79 eV.", "The bands have a gap of 0.31 eV, against a gap of 0.36 eV without spin–orbit coupling. The 4f electrons of Tb are held in the core. That leaves out their moments, which would scatter the carriers, and their levels, which may lie in the gap and trap them.", "Within 0.3 eV of their top, the valence bands have maxima at Γ (one valley, shared by 2 bands), at Γ (one valley, 0.12 eV lower) and at X (3 valleys, 0.23 eV lower). Valleys with a barrier of under 15 meV between them count as one.", "The highest power factor is sought among the dopings of 10¹⁷ to 10²¹ per cm³ that give the coefficient the carriers' own sign, and leave the Fermi level within 0.5 eV of the gap. At 300, 600 and 900 K it is still rising at one of those limits. At 300 K its coefficient is under 100 μV/K in size, so the carriers' own conduction of heat would leave a poor thermoelectric.", "The remaining notes are on the crystal's structure and ground state.", "In r²SCAN, a gap as narrow as this crystal's is often half the real one, or less."]}, "run_times": {"this_property": ["VASP, r²SCAN single point, 2 runs (2 atoms): 12 s (6×6×6 k-mesh, light settings) and 17 s (9×9×9 k-mesh) on 4 vCPUs.", "VASP, r²SCAN single point with band energies (2 atoms, 9×9×9 k-mesh, bands at 146 k-points): 40 s on 4 vCPUs (AMD EPYC).", "VASP, r²SCAN+SOC single point with band energies, 4 runs (2 atoms, 9×9×9 k-mesh): from 85 s (bands at 55 k-points) to 2.8 min (bands at 56 k-points) on 4 vCPUs, summing to 7.9 min.", "BoltzTraP2, band interpolation and Boltzmann transport (2 atoms, 4 bands, 183 irreducible k-points): 24 s on 4 vCPUs (AMD EPYC).", "BoltzTraP2, band interpolation and search for valleys (2 atoms, 4 bands, 183 irreducible k-points): 30 s on 4 vCPUs (AMD EPYC).", "Together these used 40 vCPU-minutes."]}}